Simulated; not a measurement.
{"formula": "AgCd2AlO4", "space_group": "I-42m", "property": "lattice thermal conductivity", "of": {"temperature_K": 600}, "method": {"name": "the phonons' Boltzmann equation with three-phonon, four-phonon and isotope scattering, and wave-like tunnelling between branches, on forces from r²SCAN", "program": "The DFT code, phono3py 4.13 and FourPhonon 1.3, with our own scripts for the force constants", "known_error": "In our tests near 300 K, some in PBEsol, crystals that were too anharmonic for this method or had imaginary modes came out at 0.3 to 4 times the measured value."}, "notes": ["The crystal is taken as perfectly ordered, and any mixing of its elements on one kind of site, as in a solid solution, would usually lower the conductivity, and greatly if their masses differ widely.", "Wavevectors q are in the reciprocal axes of the conventional cell.", "The remaining notes are on the crystal's structure and ground state.", "r²SCAN puts Cu's and Ag's filled d levels too high, so such a compound's gap is typically 0.8 to 1.5 eV too narrow, and can close."], "caution": "Some of these results are doubtful; see the notes after them.", "structure": {"cell": {"a": 5.116, "c": 8.756}, "sites": [["Ag", "2a", 0, 0, 0], ["Cd", "4d", 0, 0.5, 0.25], ["Al", "2b", 0, 0, 0.5], ["O", "8i", 0.2011, 0.2011, 0.3854]], "relaxed_in": "r²SCAN", "starting_structure": "a calculated one from the Alexandria database"}, "values": {"conductivity_W_per_m_K": null}, "ground_state": {"method": "r²SCAN", "program": "dft", "energy_above_hull_meV_per_atom": 93, "magnetic_order": "none"}, "notes_on_the_results": {"notes": ["The conductivity isn't settled, since at 600 K the calculated widths of its phonons are on average 18.1% of their frequencies, counting none as over 100%, and we trust this perturbation theory only up to 8%. Without four-phonon scattering, whose calculated rates are unsure once they are so high, the mean width would be 9.5%. The fitted force constants give no imaginary phonon.", "The solution itself came to 0.73 W/(m K), as a mean over directions. That and the figures below may be far off, and count as no values. In our tests, crystals that were too anharmonic mostly came out at 0.4 to 0.9 times their measured conductivities, but CuI at 4 times. The force constants were fitted to the forces in 140 randomly displaced supercells, without the long-range forces of Born charges, for which the crystal's gap in r²SCAN is too narrow.", "By direction, the solution came to 0.77 W/(m K) in the plane of a and b, and 0.64 along c.", "The heat capacity is 2.71 MJ/(m³ K). In displacements as large as classical thermal motion's, the cubic forces are 29% of the harmonic ones. The strongest bonds set that figure, which says little of a loosely held atom. Over all the modes, most of which carry little heat, the phonons' widths are on average 18.1% of their frequencies, and would be 9.5% without four-phonon scattering. Four-phonon collisions make 47% of the scattering of those that carry the heat.", "Half of the heat is carried by phonons below 81 cm⁻¹, and nine tenths below 394, in a spectrum that reaches 751 and whose widest gap runs from 509 to 679. Half is carried by free paths of over 0.91 nm, in modes that hold 4.7% of the heat capacity. Half is carried by phonons that are faster than 1.6 km/s, and half by those that live longer than 0.65 ps. These medians follow whichever modes still carry the heat, so more scattering can raise them.", "By frequency, in steps of 50 cm⁻¹ from zero, the shares of the heat are 34, 27, 19, 3, 2, 2, 3, 1, 2 and 5%, with 3% above 500. By branch, counted from the lowest at each wavevector, the first 6 carry 12, 18, 7, 4, 6 and 6%, and the other 18 together 46%.", "These are the 8 modes with the largest shares of the heat on this mesh of 1,210 wavevectors, each with its number of equivalent wavevectors, its frequency, speed and lifetime, and their joint share: branch 1 at q = (1/11, 0, 0), ×4, 12 cm⁻¹, 1.9 km/s, 15 ps, 3.2%; branch 2 at q = (1/11, 0, 0), ×4, 13 cm⁻¹, 2.2 km/s, 9.0 ps, 2.5%; branch 1 at q = (1/11, 0, 1/5), ×8, 14 cm⁻¹, 1.8 km/s, 6.6 ps, 2.4%; branch 2 at q = (0, 0, 1/5), ×2, 19 cm⁻¹, 2.4 km/s, 10 ps, 2.2%; branch 1 at q = (0, 0, 1/5), ×2, 19 cm⁻¹, 2.4 km/s, 10 ps, 2.2%; branch 2 at q = (1/11, 0, 1/5), ×8, 23 cm⁻¹, 2.4 km/s, 2.3 ps, 1.6%; branch 2 at q = (1/11, 1/11, 1/5), ×8, 22 cm⁻¹, 2.0 km/s, 3.6 ps, 1.5%; branch 1 at q = (1/11, 1/11, 0), ×4, 12 cm⁻¹, 1.5 km/s, 13 ps, 1.4%. The modes nearest Γ also stand for the longer waves that the mesh misses, so their shares, and those of the lowest frequencies, depend on the mesh. The four-phonon rates are sampled at random, so the lifetime and share of a mode that is scattered mostly that way can be far off.", "It would be 74% higher without four-phonon scattering, the same with one isotope of each element, and the same by relaxation times, which treat every collision as resisting the flow. Tunnelling between modes gives 53% of it, or 0.38 W/(m K), which is left out of the shares of the heat above. Our own correction for the longest sound waves, which phono3py's mesh samples poorly, gives 4% of the conductivity. In grains of 100 nm, whose walls scatter every phonon, it is 0.71 W/(m K), or 97% as much. Of the heat in those grains, tunnelling aside, half is carried below 83 cm⁻¹ and nine tenths below 401, and the lowest three branches carry 35%. With the bulk crystal's tunnelling, the conductivity within such a grain is 0.76 W/(m K) along a, 0.76 along b and 0.62 along c. Tunnelling isn't calculated again for the mean values without four-phonon scattering, with one isotope of each element and in grains, but is held at 0.38 W/(m K).", "By the fitted force constants, the lowest optical mode at Γ is 37 cm⁻¹, moving the atoms mostly along c, with 74% of its kinetic energy on Ag and 14% on Cd; and the lowest mode of the waves that double the cell, at q = (1/2, 0, 1/2), is 28 cm⁻¹, moving the atoms mostly along c, with 94% of its kinetic energy on Ag. Under 40 cm⁻¹ the fit can be off by tens of cm⁻¹, and can hide a weak instability.", "At 600 K its phonons are strongly damped. Heat then also shifts their frequencies, which is left out, and can change the value by a third or more.", "A separate calculation of its harmonic spectrum, by frozen waves, found no imaginary mode at its own wavevectors."]}, "run_times": {"this_property": ["Drawing of randomly displaced supercells: 1 s on 4 vCPUs (AMD EPYC).", "r²SCAN single point, 144 runs: from 10 s (24 atoms, 45 k-points) to 75 s (40 atoms, 50 k-points) on 16 vCPUs, summing to 58 min.", "phono3py and FourPhonon, phonon Boltzmann transport with three-phonon scattering and randomly sampled four-phonon processes, after a fit of force constants to given forces (8 atoms, 1,210 three-phonon q-points): 3.1 min on 16 vCPUs (Intel Xeon).", "Together these used 16 vCPU-hours."]}}